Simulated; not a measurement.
{"subject": "A step of wet etching: the Ge–Ge bond of Ge(GeH₃)₂F–GeH₃, attacked in water by OH⁻, with 3 further water molecules", "context": "The cluster is a free molecule that stands for one site of germanium, with no lattice to hold it. The etchant is met in TMAH, KOH and ammonia baths. Clusters and etchants are crossed systematically, so this needn't be a workable etch, and one step's rate isn't a film's etch rate.", "cluster_smiles": "[F][Ge:1]([GeH3])([GeH3])[GeH3:2]", "etchant_smiles": "[OH-:3]", "numbered_atoms": "1 is the centre, 2 leaves it, and 3 or an atom like it attacks. Protons on N, O, S and halogens are free to move, so the names are of the starting forms.", "total_charge": -1, "method": {"search": "A learned potential (OrbMol-v2), with a correction for the solvent that we fitted to DFT, searched at random for the complexes, intermediates and saddles, with protons passing directly or by way of the other molecules. It kept only paths on which the named etchant breaks the named bond, though a water may bind the centre too, and which leave the cluster's other bonds whole. So an attack by another of the molecules, on another bond or on a capping group may be faster. Most of that search ran on a quicker network that we taught to copy the potential, which then refined the lowest. All structures are closed shells, so no path by way of radicals, or of the solid's own electrons and holes, was searched.", "structures_and_vibrations": "B3LYP-D4 in PySCF, in a C-PCM continuum of water with SMD's radii (but at least 2 Å for metals), then converged the lowest candidates, followed each saddle downhill to both its ends by relaxations in short steps, and gave the vibrations, by differences of its forces. Its basis is def2-SVP on H to F, and def2-TZVP on heavier atoms without the main groups' f functions, with diffuse functions on N, chalcogens and halogens. Every structure, vibration and energy here is from DFT or beyond. ", "energies": "Final energies are single points by PySCF, in the def2-TZVPD basis with density fitting, in SMD's continuum of water at 25 °C, with SMD18's radii for Br and I and at least 2 Å for each metal. Elements past Kr have def2's scalar-relativistic core potentials, and there is no other relativity, no spin–orbit coupling and no counterpoise correction. The second continuum is C-PCM, with 1.2 times the van der Waals radii (1.32 Å for H, and at least 2.4 Å for metals) and no surface tensions. The values in a vacuum are on the same structures. There most ions with two or more negative charges don't bind their last electrons, which only the basis holds in. CCSD(T) is a composite estimate of its basis limit in a vacuum, with ωB97M-V's solvation energy added: Hartree–Fock in quadruple zeta, MP2's correlation extrapolated from triple and quadruple zeta (both by PySCF), and Psi4's DLPNO-CCSD(T) less its local MP2 in triple zeta, with its normal cut-offs, but for a tight one on pairs and looser ones on triples. The bases are jun-cc-pV(n+d)Z for H, B to F and Al to Cl, cc-pwCVnZ for the d block, and aug-cc-pwCVnZ less its highest diffuse shell for the heavier p block, with core potentials from Cu on. The d block's outer cores and the heavier p block's d shells are correlated, and other cores are frozen. On 14 small reactions of ours, the local approximation was 0.014 eV (0.6% of their mean size) from canonical CCSD(T) on average, and at most 0.04 eV (3%), and bound every complex a little too weakly.", "charges_and_bond_orders": "Charges, Wiberg's bond orders (both in intrinsic atomic orbitals) and frontier levels are ωB97M-V's in SMD. Atoms are numbered by their lines in that point's own structure, and angles are in degrees.", "free_energies": "A free energy adds to each method's energy the zero-point and thermal terms of a rigid rotor and harmonic oscillator, with Grimme's free-rotor entropy for soft modes, at 1 mol/L. Each state is the lowest arrangement that was found for it, with no symmetry number or entropy of conformers, so values are for one bond. Changes of conformer and of hydrogen bonds, the moves of protons away from an intermediate's centre or within the reactants' and products' complexes, and a metal's uptake of water are all taken to be fast.", "barriers_and_rates": "The barrier is the largest rise in free energy along the path, from the separate reactants, their complex, or any intermediate that is reached before that rise's top. B3LYP-D4, with estimated thermal terms, judges which minima off the path are so reached. But where such a minimum seemed deep enough to raise the barrier, and its way in lay within about 30 kJ/mol of that top, ωB97M-V at 25 °C settles it for all methods. Every method's barrier is along the path that is lowest by ωB97M-V, which needn't be its own lowest. Rates are Eyring's, with no tunnelling or recrossing. The continuum is that of pure water at 25 °C at every temperature, which is a rough stand-in for a hot or concentrated bath, and its own entropy is counted in the energy. Bringing molecules together costs a gas's entropy here, so a barrier from the separate reactants probably grows too fast with temperature, by roughly 15 kJ/mol in 100 K, and these rates give no reliable activation energy."}, "known_errors": "These calculations missed their check against measurements, in every method. On 31 measured rates of molecules in water, ωB97M-V's barriers are 13 kJ/mol (17%) off on average, which is over a hundredfold in rate. It orders 49 of 53 clearly different pairs of molecules' rates rightly, but its differences are about as far off as the measured ones are large. Against 19 etch rates of Si, Ge and their compounds, each taken as one site's barrier, it's 27 kJ/mol (30%) off, and orders only 16 of 21 clear pairs rightly, so it doesn't predict selectivities. Its 22 activation energies are 30 kJ/mol (51%) too low on average. No molecule tested an oxidation, fluoride's attack on Si, or any bond of Si or Ge but Si–O, and nothing tested HfO₂, ZrO₂, a low-k film or any III–V compound but AlN. For bonds of Ge, ωB97M-V rightly makes SiGe slower than Si in TMAH, but with a barrier 40 kJ/mol (46%) too high. That of Ge in H₂O₂ is 57 (83%) too high, which wrongly makes it slower than Si there, though it really etches far faster. Water's own path also runs in such a bath, so a barrier above water's doesn't mean that this etchant slows the step. In our own tests, three new searches in place of the one, with an earlier and less thorough way of following them up, moved 102 barriers by 4 kJ/mol (6%) on average, 13 of them by over 10, and by at most 26. Converging and vibrating the structures again in a triple-zeta basis on every atom moved 21 smaller cases' barriers by 1.2 kJ/mol (1.4%) on average, and by at most 4. The forces leave out the grid's response. Adding it, on a finer grid, moved 34 structures' free energies by 0.3 kJ/mol on average (0.4% of a typical barrier), and by at most 3.", "separate_reactants": {"about": "The zero of every level is the cluster alone at 1 mol/L, and the etchant together with its waters at 1 mol/L, each in the continuum.", "cluster": {"centre": "Ge2", "centre's_charge": 0.51, "centre's_neighbours": [{"atoms": "Ge2–Ge5", "group": "GeH₃, which leaves", "length_ang": 2.447, "bond_order": 0.96, "charge": 0.28}, {"atoms": "Ge2–F1", "group": "F", "length_ang": 1.838, "bond_order": 0.57, "charge": -0.61, "hydrogen_bonds_accepted": 0, "angle_from_the_leaving_atom": 104}, {"atoms": "Ge2–Ge3", "group": "GeH₃", "length_ang": 2.446, "bond_order": 0.96, "charge": 0.28, "angle_from_the_leaving_atom": 114}, {"atoms": "Ge2–Ge4", "group": "GeH₃", "length_ang": 2.446, "bond_order": 0.96, "charge": 0.28, "angle_from_the_leaving_atom": 115}], "highest_filled_eV": -9.252, "lowest_empty_eV": 0.927}, "etchant_with_its_waters": {"molecules": "OH⁻ + 3 H₂O", "highest_filled_eV": -9.85}}, "mechanism": "associative: the centre takes a new group, and the bond breaks afterwards", "lowest_path_found": [{"point": "the reactants' complex", "molecules": "Ge₄H₉F + OH⁻ + 3 H₂O", "free_energy_at_25_C_kJ_per_mol": {"ωB97M-V": 23.6, "PBE0-D3(BJ)": 28.1, "r²SCAN-D4": 22.9, "LC-ωPBE-D3(BJ)": 26.4, "ωB97M-V in C-PCM": 18.0}, "energy_without_thermal_terms_by_ωB97M-V_kJ_per_mol": -36.1, "centre": "Ge2", "centre's_charge": 0.49, "centre's_neighbours": [{"atoms": "Ge2–Ge5", "group": "GeH₃, which leaves", "length_ang": 2.444, "bond_order": 0.96, "charge": 0.28}, {"atoms": "Ge2–F1", "group": "F", "length_ang": 1.888, "bond_order": 0.48, "charge": -0.66, "hydrogen_bonds_accepted": 0, "angle_from_the_leaving_atom": 98}, {"atoms": "Ge2–Ge3", "group": "GeH₃", "length_ang": 2.439, "bond_order": 0.96, "charge": 0.28, "angle_from_the_leaving_atom": 118}, {"atoms": "Ge2–Ge4", "group": "GeH₃", "length_ang": 2.443, "bond_order": 0.96, "charge": 0.28, "angle_from_the_leaving_atom": 118}], "imaginary_modes_counted_as_real_per_cm": ["9i"]}, {"point": "held point 1", "what": "No lower saddle was found for this part, in which Ge2–O6 forms. In its place this is the structure relaxed with Ge2–O6 held apart, from which DFT falls to the bonded side when it's let go.", "force_left_on_that_bond_eV_per_ang": 0.05, "free_energy_at_25_C_kJ_per_mol": {"ωB97M-V": 28.6, "PBE0-D3(BJ)": 31.5, "r²SCAN-D4": 28.1, "LC-ωPBE-D3(BJ)": 29.6, "ωB97M-V in C-PCM": 36.7}, "energy_without_thermal_terms_by_ωB97M-V_kJ_per_mol": -31.0, "centre": "Ge2", "centre's_charge": 0.49, "centre's_neighbours": [{"atoms": "Ge2–Ge5", "group": "GeH₃, which leaves", "length_ang": 2.448, "bond_order": 0.96, "charge": 0.28}, {"atoms": "Ge2–F1", "group": "F", "length_ang": 1.848, "bond_order": 0.55, "charge": -0.62, "hydrogen_bonds_accepted": 0, "angle_from_the_leaving_atom": 101}, {"atoms": "Ge2–Ge3", "group": "GeH₃", "length_ang": 2.45, "bond_order": 0.96, "charge": 0.27, "angle_from_the_leaving_atom": 114}, {"atoms": "Ge2–Ge4", "group": "GeH₃", "length_ang": 2.448, "bond_order": 0.96, "charge": 0.28, "angle_from_the_leaving_atom": 118}, {"atoms": "Ge2–O6", "group": "OH", "length_ang": 3.458, "bond_order": 0, "charge": -0.93, "hydrogen_bonds_accepted": 3, "angle_from_the_leaving_atom": 77}]}, {"point": "intermediate 1", "what": "an adduct", "molecules": "Ge₄H₁₀OF⁻ + 3 H₂O", "free_energy_at_25_C_kJ_per_mol": {"ωB97M-V": -10.1, "PBE0-D3(BJ)": -0.6, "r²SCAN-D4": -5.2, "LC-ωPBE-D3(BJ)": -7.7, "ωB97M-V in C-PCM": -13.3}, "energy_without_thermal_terms_by_ωB97M-V_kJ_per_mol": -73.1, "centre": "Ge2", "centre's_charge": 0.46, "centre's_neighbours": [{"atoms": "Ge2–Ge5", "group": "GeH₃, which leaves", "length_ang": 2.437, "bond_order": 0.96, "charge": 0.27}, {"atoms": "Ge2–F1", "group": "F", "length_ang": 2.283, "bond_order": 0.2, "charge": -0.72, "hydrogen_bonds_accepted": 1, "angle_from_the_leaving_atom": 83}, {"atoms": "Ge2–Ge3", "group": "GeH₃", "length_ang": 2.429, "bond_order": 0.97, "charge": 0.28, "angle_from_the_leaving_atom": 118}, {"atoms": "Ge2–Ge4", "group": "GeH₃", "length_ang": 2.433, "bond_order": 0.96, "charge": 0.27, "angle_from_the_leaving_atom": 118}, {"atoms": "Ge2–O8", "group": "OH", "length_ang": 1.968, "bond_order": 0.53, "charge": -0.84, "hydrogen_bonds_accepted": 2, "angle_from_the_leaving_atom": 99}]}, {"point": "held point 2", "what": "No lower saddle was found for this part, in which Ge2–Ge5 breaks. In its place this is the structure relaxed with Ge2–Ge5 held apart, from which DFT falls to the bonded side when it's let go.", "force_left_on_that_bond_eV_per_ang": 0.1, "free_energy_at_25_C_kJ_per_mol": {"ωB97M-V": 72.1, "PBE0-D3(BJ)": 78.5, "r²SCAN-D4": 70.9, "LC-ωPBE-D3(BJ)": 93.1, "ωB97M-V in C-PCM": 54.0}, "energy_without_thermal_terms_by_ωB97M-V_kJ_per_mol": 6.6, "centre": "Ge2", "centre's_charge": 0.86, "centre's_neighbours": [{"atoms": "Ge2–Ge5", "group": "GeH₃, which leaves", "length_ang": 3.147, "bond_order": 0.3, "charge": -0.3}, {"atoms": "Ge2–F1", "group": "F", "length_ang": 1.832, "bond_order": 0.55, "charge": -0.61, "hydrogen_bonds_accepted": 0, "angle_from_the_leaving_atom": 79}, {"atoms": "Ge2–Ge3", "group": "GeH₃", "length_ang": 2.437, "bond_order": 0.94, "charge": 0.26, "angle_from_the_leaving_atom": 83}, {"atoms": "Ge2–Ge4", "group": "GeH₃", "length_ang": 2.434, "bond_order": 0.94, "charge": 0.27, "angle_from_the_leaving_atom": 82}, {"atoms": "Ge2–O7", "group": "OH", "length_ang": 1.881, "bond_order": 0.64, "charge": -0.87, "hydrogen_bonds_accepted": 1, "angle_from_the_leaving_atom": 171}]}, {"point": "intermediate 2", "what": "an intermediate with the bond broken and a new group on the centre", "molecules": "Ge₃H₇OF + GeH₃⁻ + 3 H₂O", "free_energy_at_25_C_kJ_per_mol": {"ωB97M-V": 56.5, "PBE0-D3(BJ)": 66.4, "r²SCAN-D4": 61.2, "LC-ωPBE-D3(BJ)": 77.8, "ωB97M-V in C-PCM": 48.6}, "energy_without_thermal_terms_by_ωB97M-V_kJ_per_mol": -12.2, "centre": "Ge2", "centre's_charge": 0.95, "centre's_neighbours": [{"atoms": "Ge2–Ge5", "group": "GeH₃, which leaves", "length_ang": 4.159, "bond_order": 0, "charge": -0.42}, {"atoms": "Ge2–F1", "group": "F", "length_ang": 1.83, "bond_order": 0.56, "charge": -0.61, "hydrogen_bonds_accepted": 0, "angle_from_the_leaving_atom": 163}, {"atoms": "Ge2–Ge3", "group": "GeH₃", "length_ang": 2.445, "bond_order": 0.94, "charge": 0.28, "angle_from_the_leaving_atom": 71}, {"atoms": "Ge2–Ge4", "group": "GeH₃", "length_ang": 2.45, "bond_order": 0.93, "charge": 0.26, "angle_from_the_leaving_atom": 71}, {"atoms": "Ge2–O8", "group": "OH", "length_ang": 1.814, "bond_order": 0.78, "charge": -0.86, "hydrogen_bonds_accepted": 1, "angle_from_the_leaving_atom": 96}]}, {"point": "saddle 1", "what": "Between the two ends of its descents, H19 moves from O6 to Ge5.", "unstable_mode_per_cm": "1376i", "that_mode_mostly_changes": ["O6–H19", "Ge5–H19"], "free_energy_at_25_C_kJ_per_mol": {"ωB97M-V": 83.7, "PBE0-D3(BJ)": 82.9, "r²SCAN-D4": 68.8, "LC-ωPBE-D3(BJ)": 93.8, "ωB97M-V in C-PCM": 72.6}, "energy_without_thermal_terms_by_ωB97M-V_kJ_per_mol": 29.3, "centre": "Ge2", "centre's_charge": 0.95, "centre's_neighbours": [{"atoms": "Ge2–Ge5", "group": "GeH₄, which leaves", "length_ang": 4.14, "bond_order": 0, "charge": -0.07}, {"atoms": "Ge2–F1", "group": "F", "length_ang": 1.837, "bond_order": 0.55, "charge": -0.62, "hydrogen_bonds_accepted": 0, "angle_from_the_leaving_atom": 99}, {"atoms": "Ge2–Ge3", "group": "GeH₃", "length_ang": 2.451, "bond_order": 0.93, "charge": 0.24, "angle_from_the_leaving_atom": 71}, {"atoms": "Ge2–Ge4", "group": "GeH₃", "length_ang": 2.449, "bond_order": 0.93, "charge": 0.25, "angle_from_the_leaving_atom": 149}, {"atoms": "Ge2–O6", "group": "O", "length_ang": 1.774, "bond_order": 0.88, "charge": -0.9, "hydrogen_bonds_accepted": 3, "angle_from_the_leaving_atom": 43}], "other_changing_bonds": [{"atoms": "Ge5–H19", "length_ang": 1.792, "bond_order": 0.61}, {"atoms": "O6–H19", "length_ang": 1.303, "bond_order": 0.34}]}, {"point": "the products' complex", "molecules": "Ge₃H₆OF⁻ + GeH₄ + 3 H₂O", "free_energy_at_25_C_kJ_per_mol": {"ωB97M-V": 8.8, "PBE0-D3(BJ)": 20.2, "r²SCAN-D4": 6.9, "LC-ωPBE-D3(BJ)": 12.8, "ωB97M-V in C-PCM": 9.0}, "energy_without_thermal_terms_by_ωB97M-V_kJ_per_mol": -50.3, "centre": "Ge2", "centre's_charge": 0.97, "centre's_neighbours": [{"atoms": "Ge2–Ge5", "group": "GeH₄, which leaves", "length_ang": 4.293, "bond_order": 0, "charge": 0.38}, {"atoms": "Ge2–F1", "group": "F", "length_ang": 1.849, "bond_order": 0.52, "charge": -0.63, "hydrogen_bonds_accepted": 0}, {"atoms": "Ge2–Ge3", "group": "GeH₃", "length_ang": 2.456, "bond_order": 0.91, "charge": 0.22}, {"atoms": "Ge2–Ge4", "group": "GeH₃", "length_ang": 2.458, "bond_order": 0.91, "charge": 0.21}, {"atoms": "Ge2–O6", "group": "O", "length_ang": 1.743, "bond_order": 0.99, "charge": -1.01, "hydrogen_bonds_accepted": 2}]}], "barrier": {"at_25_C_kJ_per_mol": {"ωB97M-V": 93.8, "PBE0-D3(BJ)": 83.5, "r²SCAN-D4": 76.1, "LC-ωPBE-D3(BJ)": 101.5, "ωB97M-V in C-PCM": 85.9}, "range_over_the_methods_kJ_per_mol": 25.4, "that_range_as_percent_of_ωB97M-V's_barrier": 27, "by_ωB97M-V_it_runs": "from intermediate 1 to saddle 1", "its_parts_by_ωB97M-V_kJ_per_mol": {"energy_in_a_vacuum": 81.3, "the_continuum": 21.0, "zero_point_energy": -12.8, "thermal_enthalpy": -4.4, "minus_T_times_entropy": 8.7}, "the_same_rise_by_the_structures'_B3LYP-D4_kJ_per_mol": 89.5}, "rates": [{"celsius": 25, "barrier_by_ωB97M-V_kJ_per_mol": 93.8, "log10_of_the_rate_per_second_with_1_mol_per_L_of_etchant": {"ωB97M-V": -3.6, "PBE0-D3(BJ)": -1.8, "r²SCAN-D4": -0.5, "LC-ωPBE-D3(BJ)": -5.0, "ωB97M-V in C-PCM": -2.3}, "log10_of_the_dilute_rate_constant_from_the_separate_reactants_by_ωB97M-V_L_per_mol_s": -1.9}, {"celsius": 80, "barrier_by_ωB97M-V_kJ_per_mol": 95.0, "log10_of_the_rate_per_second_with_1_mol_per_L_of_etchant": {"ωB97M-V": -1.2, "PBE0-D3(BJ)": -0.9, "r²SCAN-D4": 0.9, "LC-ωPBE-D3(BJ)": -2.6, "ωB97M-V in C-PCM": 0.0}}], "net_reaction": {"about": "That bond's reaction with the neutral reagent, between separate molecules in the continuum with no explicit water, each at 1 mol/L but for water, which is pure. Against eight measured equilibria, ωB97M-V's net reactions are 28 kJ/mol (109%) too favourable for the four in which HF replaces a borate's OH, and 6 (47%) off on average for the rest.", "smiles": "O + [F][Ge]([GeH3])([GeH3])[GeH3] >> [GeH4] + [OH][Ge]([F])([GeH3])[GeH3]", "free_energy_at_25_C_kJ_per_mol": {"ωB97M-V": -13.1, "PBE0-D3(BJ)": -0.2, "r²SCAN-D4": -12.2, "LC-ωPBE-D3(BJ)": -7.8, "CCSD(T)": -6.3, "ωB97M-V in C-PCM": -13.5}, "energy_without_thermal_terms_by_ωB97M-V_kJ_per_mol": 5.3}, "other_saddles_or_held_points": {"about": "These are the structures' own B3LYP-D4 energies, with no thermal terms, above the reactants' complex. None is on the paths above.", "list": [{"between": ["intermediate 2", "a side reaction's product"], "is_a_saddle": true, "energy_kJ_per_mol": 45.2, "changing_bonds_ang": ["F–Ge 1.85", "Ge–Ge 3.61"]}, {"between": ["the products' complex", "a side reaction's product"], "is_a_saddle": true, "energy_kJ_per_mol": 195.1, "changing_bonds_ang": ["Ge–Ge 3.81", "Ge–H 2.14"]}]}, "starts_in_the_search": 24681, "series": ["Ge–GeH₃, with F or GeH₃ on the centre, in which what changes is the number of GeH₃ groups on the centre", "MF with three M′H₃ groups, one of which leaves, in which what changes is the elements M and M′", "Ge(GeH₃)₂F–GeH₃ with each etchant"], "structures_ang": {"the separate cluster": ["F 1.249 -1.883 0.340", "Ge 0.244 -0.369 0.066", "Ge -1.740 -1.193 -1.103", "Ge 1.712 1.050 -1.282", "Ge -0.183 0.462 2.327", "H -2.492 -2.213 -0.225", "H -1.338 -1.865 -2.431", "H -2.669 0.000 -1.400", "H 3.012 1.353 -0.511", "H 2.061 0.346 -2.608", "H 0.983 2.373 -1.587", "H 1.146 0.768 3.044", "H -1.016 1.755 2.228", "H -0.970 -0.585 3.141"], "the reactants' complex": ["F -0.393 2.913 -2.174", "Ge 0.221 1.463 -1.132", "Ge 2.621 1.713 -1.486", "Ge -0.696 2.182 1.016", "Ge -0.928 -0.320 -2.344", "O -0.646 -3.975 -0.091", "O -0.982 -1.690 1.129", "O 1.109 -0.519 0.253", "O -0.594 -0.838 3.579", "H 2.917 2.993 -2.297", "H 3.356 1.807 -0.133", "H 3.181 0.502 -2.260", "H -2.009 1.438 1.330", "H 0.304 1.914 2.159", "H -0.995 3.697 0.970", "H -0.069 -1.597 -2.413", "H -2.272 -0.663 -1.671", "H -1.217 0.160 -3.784", "H -1.084 -4.644 0.454", "H -0.808 -3.096 0.394", "H -1.741 -1.229 0.743", "H 0.261 -0.991 0.616", "H 1.550 -0.153 1.034", "H -0.320 0.085 3.477", "H -0.766 -1.156 2.632"], "held point 1": ["F -3.232 -0.405 -1.754", "Ge -1.606 -0.101 -0.931", "Ge -1.603 2.342 -0.740", "Ge -1.924 -1.380 1.132", "Ge -0.068 -0.982 -2.620", "O 1.485 0.381 0.544", "O 1.662 -2.221 0.434", "O 0.279 1.788 2.371", "O 3.931 0.571 1.444", "H -2.304 2.801 0.553", "H -2.375 2.911 -1.950", "H -0.165 2.888 -0.765", "H -1.054 -0.843 2.280", "H -1.591 -2.866 0.892", "H -3.411 -1.262 1.527", "H -0.668 -0.680 -4.010", "H 0.096 -2.507 -2.471", "H 1.310 -0.307 -2.514", "H 1.424 0.770 -0.339", "H 0.828 -2.563 0.083", "H 1.550 -1.211 0.442", "H -0.615 1.421 2.433", "H 0.723 1.245 1.633", "H 4.339 -0.287 1.258", "H 2.989 0.497 1.068"], "intermediate 1": ["F -1.061 -1.233 1.705", "Ge 0.030 -0.048 0.086", "Ge 0.855 1.136 2.039", "Ge 0.944 -2.248 -0.409", "Ge -2.231 0.446 -0.677", "O 0.059 3.540 -1.009", "O -2.927 -2.902 1.107", "O 1.043 1.020 -1.220", "O 3.652 0.508 -0.672", "H 1.822 2.284 1.668", "H -0.321 1.744 2.834", "H 1.607 0.167 2.977", "H 1.907 -2.212 -1.620", "H -0.181 -3.255 -0.730", "H 1.732 -2.794 0.803", "H -3.076 1.051 0.465", "H -2.229 1.453 -1.852", "H -2.947 -0.834 -1.162", "H -0.892 3.421 -1.146", "H -3.287 -2.574 0.270", "H -2.199 -2.251 1.330", "H 0.867 0.710 -2.122", "H 0.433 2.625 -1.106", "H 3.699 -0.459 -0.665", "H 2.704 0.704 -0.895"], "held point 2": ["F -0.599 -1.019 0.723", "Ge 0.691 0.234 0.378", "Ge 0.313 2.262 1.676", "Ge 2.796 -0.736 -0.363", "Ge 1.634 -0.883 3.164", "O -2.713 1.450 -1.022", "O -0.040 0.653 -1.304", "O -0.694 -1.515 -2.720", "O -3.337 -0.923 -2.279", "H 1.647 2.676 2.325", "H -0.208 3.421 0.793", "H -0.721 1.975 2.782", "H 3.043 -0.496 -1.872", "H 2.777 -2.253 -0.096", "H 3.935 -0.093 0.450", "H 1.898 -2.453 3.257", "H 2.894 -0.439 4.036", "H 0.568 -0.818 4.349", "H -3.029 0.626 -1.469", "H -0.936 1.049 -1.209", "H -3.691 -1.587 -1.668", "H -3.017 2.176 -1.586", "H -0.374 -0.704 -2.230", "H -2.412 -1.220 -2.475", "H -0.424 -1.382 -3.641"], "intermediate 2": ["F 1.447 -3.151 0.461", "Ge 0.773 -1.457 0.609", "Ge 1.507 -0.733 2.827", "Ge -1.511 -1.704 -0.243", "Ge -1.474 1.847 1.764", "O 0.737 -0.849 -3.100", "O -0.447 1.609 -2.898", "O 1.800 -0.567 -0.594", "O 0.955 2.125 -0.613", "H 2.925 -1.295 3.051", "H 1.531 0.800 2.888", "H 0.549 -1.303 3.884", "H -1.451 -2.660 -1.451", "H -2.048 -0.336 -0.686", "H -2.406 -2.305 0.853", "H -1.498 0.336 2.297", "H -1.562 2.490 3.234", "H -3.059 1.904 1.515", "H 1.466 -0.717 -1.517", "H 0.251 0.015 -3.110", "H -0.173 2.233 -3.587", "H 1.341 1.222 -0.545", "H 0.045 -1.527 -3.051", "H 0.048 1.887 -2.083", "H 0.257 2.136 0.096"], "saddle 1": ["F -0.202 -0.133 -2.698", "Ge 0.696 -0.174 -1.097", "Ge 2.011 -2.237 -1.245", "Ge 1.771 2.024 -0.996", "Ge -1.399 -3.209 0.785", "O -0.611 -0.296 0.096", "O -0.923 3.424 1.506", "O 0.087 0.917 2.470", "O -2.390 1.687 -0.024", "H 2.599 -2.571 0.139", "H 1.118 -3.399 -1.718", "H 3.164 -2.040 -2.249", "H 2.507 2.175 0.347", "H 2.784 2.163 -2.149", "H 0.702 3.126 -1.122", "H -2.530 -3.460 1.849", "H -0.253 -4.120 1.359", "H -1.911 -4.109 -0.399", "H -0.959 -1.519 0.383", "H -0.218 3.774 0.939", "H -1.478 2.873 0.897", "H -0.192 1.833 2.265", "H -0.136 0.427 1.639", "H -2.489 1.928 -0.957", "H -1.748 0.917 -0.021"], "the products' complex": ["F -0.749 1.749 -3.146", "Ge -0.146 0.689 -1.756", "Ge 2.243 0.501 -2.294", "Ge -1.576 -1.296 -1.994", "Ge 0.398 -2.037 1.517", "O -0.452 1.641 -0.328", "O 1.487 1.731 1.414", "O -0.534 1.379 3.356", "O -2.392 1.008 1.275", "H 2.874 1.908 -2.352", "H 2.988 -0.329 -1.232", "H 2.431 -0.178 -3.667", "H -1.997 -1.465 -3.469", "H -0.813 -2.561 -1.556", "H -2.845 -1.161 -1.128", "H 0.621 -3.527 1.200", "H -1.105 -1.723 1.450", "H 0.926 -1.733 2.930", "H 1.153 -1.181 0.490", "H 0.765 1.693 0.701", "H 1.947 0.882 1.336", "H -1.261 1.221 2.712", "H 0.249 1.506 2.774", "H -2.551 0.059 1.165", "H -1.659 1.225 0.602"]}, "run_times": ["search by a learned potential (OrbMol-v2) plus a model of solvation, 3 runs (25 atoms): 539 to 834 s each on 32 vCPUs (AMD EPYC, Intel Xeon).", "convergence of saddles, with the descents to their ends, by B3LYP-D4 in C-PCM water, in PySCF, 21 runs (25 atoms): 87 to 2,159 s each on 8 vCPUs (AMD EPYC, Intel Xeon).", "relaxation of the lowest candidates by B3LYP-D4 in C-PCM water, in PySCF, 8 runs (14 to 25 atoms): 65 to 792 s each on 8 vCPUs (AMD EPYC, Intel Xeon).", "vibrations by B3LYP-D4 in C-PCM water, in PySCF, 8 runs (25 atoms): 561 to 915 s each on 32 vCPUs (AMD EPYC).", "def2-TZVPD single points in PySCF, in four functionals in SMD water, and in ωB97M-V also in C-PCM and a vacuum, 8 runs (25 atoms): 514 to 731 s each on 8 vCPUs (AMD EPYC, Intel Xeon).", "search by a learned potential (OrbMol-v2) plus a model of solvation, 3 runs (11 to 14 atoms): 25 to 298 s each on 16 vCPUs (AMD EPYC).", "vibrations by B3LYP-D4 in C-PCM water, in PySCF, 2 runs (12 to 14 atoms): 124 to 234 s each on 16 vCPUs (AMD EPYC, Intel Xeon).", "relaxation of the lowest candidates by B3LYP-D4 in C-PCM water, in PySCF, 4 runs (3 to 12 atoms): 17 to 145 s each on 4 vCPUs (AMD EPYC).", "vibrations by B3LYP-D4 in C-PCM water, in PySCF, 3 runs (3 to 11 atoms): 7 to 101 s each on 4 vCPUs (AMD EPYC).", "search by a learned potential (OrbMol-v2) plus a model of solvation, 2 runs (3 to 5 atoms): 10 to 15 s each on 4 vCPUs (AMD EPYC).", "def2-TZVPD single points in PySCF, in four functionals in SMD water, and in ωB97M-V also in C-PCM and a vacuum, 5 runs (3 to 14 atoms): 18 to 253 s each on 4 vCPUs (AMD EPYC)."]}